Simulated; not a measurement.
{"formula": "Y6FeAl2", "space_group": "P-62m", "property": "Bader charges", "method": {"name": "r²SCAN, with Bader's analysis of the density", "program": "our DFT code", "known_error": "In our tests on over 100 crystals, our DFT code's and VASP's mean charges of an element differed by 0.01 e in the median, and by about 0.3 e at most, in perchlorates, where our DFT code's match a calculation with all the electrons."}, "notes": ["Sites are numbered by element in the order of the structure's list, and are given only where an element's atoms differ by 0.05 e or more.", "A Bader charge is not an oxidation state: in a salt it's usually smaller, and in an alloy it also counts how the atoms share the space.", "Our own script averages the atoms' charges, and gives any maximum of the density on a bond between two like atoms of a non-metal or metalloid to those atoms.", "Electrons between the atoms, as in an electride, count as an atom's unless the density has a maximum there.", "The remaining notes are on the crystal's structure and ground state.", "r²SCAN puts the magnetic metals Cr, Fe and Co too low in energy beside many of their compounds, so one that has been made can seem unstable, most of all where that element is among its competing phases.", "r²SCAN can give a metal moments that are too large, or that the real one lacks, and can choose the wrong order."], "values": {"mean_charges_e": {"Y": 1.21, "Fe": -2.84, "Al": -2.22}, "charges_of_unlike_sites_e": {"Y1": 1.3, "Y2": 1.13}, "mean_basin_volumes_Å3": {"Y": 20.8, "Fe": 37.0, "Al": 40.4}}, "structure": {"cell": {"a": 8.458, "c": 3.916}, "sites": [["Y", "3f", 0.4065, 0, 0], ["Y", "3g", 0.7567, 0, 0.5], ["Fe", "1a", 0, 0, 0], ["Al", "2d", "1/3", "2/3", 0.5]], "relaxed_in": "r²SCAN", "starting_structure": "a calculated one from the Alexandria database"}, "ground_state": {"method": "r²SCAN", "program": "our DFT code", "energy_above_hull_meV_per_atom": 59, "magnetic_order": "ferrimagnetic"}, "run_times": {"this_property": ["Our DFT code, r²SCAN single point with Bader charges (9 atoms, 468 k-points, spin-polarised): 1.8 min on 4 vCPUs (AMD EPYC)."]}}